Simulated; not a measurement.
{"formula": "C16H16O4S", "space_group": "P-1", "property": "orbital make-up of the electronic states", "method": {"name": "r²SCAN+rVV10, with Löwdin's projections of the states", "program": "our DFT code", "known_error": "In our tests on 61 crystals, our DFT code and VASP agreed within 0.05 eV on a centre and 1 point on a share nine times in ten, but another choice of orbitals often changes a share by 10 to 60% of itself, and typically moves a centre by 0.1 eV, or by 0.3 for an early metal's d and 0.7 for a metal's p."}, "notes": ["Our DFT code projects the states on free atoms' orbitals, made orthogonal by Löwdin's method, and our own script averages over energy, so counts and shares are approximate.", "A shell's centre is the mean energy of the middle 80% of its filled states, over all its element's atoms, and its marks are the means around their 10% and 90% points. Its count includes its share of the bonds, so a formally empty shell has one too.", "Energies are from the valence-band top, and states are counted down to −12 eV. A shell may have gaps between its marks, so its centre is a mean and needn't be a level. Weight in a distant band can pull a mark far out, and the centre too.", "The shares of the highest filled and the lowest empty state are means over any states that are degenerate with them. Those within 0.3 eV can differ, since a flatter band nearby can outweigh that state.", "The rest of the states lies in shells that aren't named, such as most elements' outer s, or in no orbital, as between the atoms.", "The remaining notes are on the crystal's structure and ground state.", "In a crystal of molecules, the gap in r²SCAN+rVV10 was typically 35 to 45% narrower than by G₀W₀ in our tests."], "caution": "Some of these results are doubtful; see the notes after them.", "structure": {"cell": {"a": 6.632, "b": 9.877, "c": 10.934, "alpha": 100.08, "beta": 95.87, "gamma": 102.95}, "sites": [["C", "2i", 0.1263, 0.1454, 0.4069], ["C", "2i", 0.1625, 0.1623, 0.8955], ["C", "2i", 0.1755, 0.1812, 0.0253], ["C", "2i", 0.1792, 0.2628, 0.8204], ["C", "2i", 0.1884, 0.305, 0.4457], ["C", "2i", 0.2034, 0.3076, 0.111], ["C", "2i", 0.2203, 0.4106, 0.854], ["C", "2i", 0.2345, 0.4457, 0.092], ["C", "2i", 0.2376, 0.4771, 0.6339], ["C", "2i", 0.2491, 0.4967, 0.9811], ["C", "2i", 0.2448, 0.5058, 0.7697], ["C", "2i", 0.2907, 0.642, 0.9704], ["C", "2i", 0.2887, 0.6463, 0.841], ["C", "2i", 0.3299, 0.7673, 0.07], ["C", "2i", 0.3421, 0.799, 0.4051], ["C", "2i", 0.379, 0.8589, 0.2895], ["H", "2i", 0.0297, 0.8976, 0.5719], ["H", "2i", 0.0737, 0.3536, 0.4035], ["H", "2i", 0.1244, 0.1144, 0.3058], ["H", "2i", 0.1381, 0.0532, 0.8456], ["H", "2i", 0.1642, 0.0859, 0.0635], ["H", "2i", 0.1624, 0.2207, 0.7207], ["H", "2i", 0.1797, 0.7405, 0.3981], ["H", "2i", 0.2048, 0.2983, 0.2083], ["H", "2i", 0.2378, 0.0986, 0.4545], ["H", "2i", 0.2762, 0.927, 0.27], ["H", "2i", 0.2532, 0.5255, 0.1764], ["H", "2i", 0.3428, 0.3501, 0.4229], ["H", "2i", 0.3773, 0.884, 0.4886], ["H", "2i", 0.3761, 0.8851, 0.8901], ["H", "2i", 0.4408, 0.7268, 0.4189], ["H", "2i", 0.4594, 0.08, 0.7051], ["O", "2i", 0.1975, 0.3381, 0.5807], ["O", "2i", 0.2656, 0.5691, 0.5717], ["O", "2i", 0.338, 0.7391, 0.186], ["O", "2i", 0.3555, 0.89, 0.055], ["S", "2i", 0.3403, 0.7955, 0.7761]], "relaxed_in": "r²SCAN+rVV10", "starting_structure": "a measured one from the Crystallography Open Database"}, "values": {"filled_shells": {"C 2p": {"electrons_per_atom": 2.7, "centre_eV": -5.24, "lower_mark_eV": -9.3, "upper_mark_eV": -1.8}, "H 1s": {"electrons_per_atom": 0.7, "centre_eV": -5.53, "lower_mark_eV": -10.1, "upper_mark_eV": -3.0}, "O 2p": {"electrons_per_atom": 4.4, "centre_eV": -4.19, "lower_mark_eV": -8.3, "upper_mark_eV": -1.3}, "S 3p": {"electrons_per_atom": 4.1, "centre_eV": -3.02, "lower_mark_eV": -6.6, "upper_mark_eV": -0.3}}, "shares_within_0.3_eV_of_the_valence_band_top_percent": {"C 2p": 65, "S 3p": 24, "O 2p": 9, "the rest": 1}, "shares_within_0.3_eV_of_the_conduction_band_bottom_percent": {"C 2p": 90, "S 3p": 5, "O 2p": 2, "the rest": 3}, "shares_of_the_highest_filled_state_percent": {"C 2p": 55, "S 3p": 35, "O 2p": 8, "the rest": 1}, "shares_of_the_lowest_empty_state_percent": {"C 2p": 92, "S 3p": 4, "O 2p": 1, "the rest": 3}}, "ground_state": {"method": "r²SCAN+rVV10", "program": "our DFT code", "energy_above_hull_meV_per_atom": 193, "magnetic_order": "none"}, "notes_on_the_results": {"notes": ["What a shell has below the lowest energy that is counted, as in the 2s bands of N, O and F, is left out, so its count can be short. That limit may run through a band here, so the marks and centres of H 1s may depend on it."]}, "run_times": {"this_property": ["Our DFT code, r²SCAN+rVV10 single point with density of states (74 atoms, 36 k-points, 324-point k-mesh for the density of states): 2.4 min on 16 vCPUs (AMD EPYC)."]}}